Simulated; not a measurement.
{"property": "binding of a point defect to a dislocation", "host": "GaP", "host_structure": "zinc-blende", "dislocation": "Lomer edge dislocation", "burgers_vector": "1/2⟨110⟩, 3.86 Å long", "line": "⟨110⟩", "glide_plane": "{001}", "core": "Ga core", "form": "5/7 ring (rings as seen along the line)", "defect": "interstitial Li", "series": ["Interstitials at the Lomer edge dislocation (Ga core) in GaP, by defect", "Interstitial Li at the dislocations of GaP, by dislocation"], "definition": "The defect's energy in the perfect crystal less that at its best place found at the core, each over the same cell without it, so that a positive value means attraction. The defect is defined by the atoms added and removed, and may take any shape. The main value has the Fermi level at the middle of each method's own gap, and on each side the charge that HSE06 makes stable there, among those found. The cores' own bands keep their filling.", "cell": "A periodic cell of 560 atoms, 15.4 Å long along the line, has two straight dislocations of opposite sign. Each lies 19 Å from the nearest other, and the cell was strained to cancel its mean stress, except along the line. The two cores are chemically unlike, and can carry opposite charges, which shifts each one's electrostatic potential. One dislocation takes the defect.", "method": "Plane-wave PAW DFT in our DFT code, at 0 K, with no vibrations or spin–orbit coupling. Every run has a cutoff of 330 eV (the middle of its fade, and below the program's default for many elements) and Gaussian smearing of 0.01 eV. r²SCAN relaxed the structures, at its own lattice. The values in HSE06 and a dielectric-dependent r²SCAN hybrid (10.7% exact exchange, which is 1/ε∞ in r²SCAN) are single points on those. Each supercell's energy follows our DFT code's search for lower electronic states, magnetic ones included. The reference is a perfect supercell of 576 atoms with the same length along the line. Forces are under 0.02 eV/Å, at the k-point (¼, ¼, ¼). Charged cells have Kumagai and Oba's correction, with r²SCAN's static permittivity (a mean of 11.4), and the two cells are aligned by the potential at the atoms farthest from the cores. A charge counts only where our own test finds its carriers bound to the defect, and not spread through the cell or along a core. A carrier that only a hybrid's own relaxation would trap is missed.", "search": "At the core the learned potential PET-MAD made 93 relaxations, from unlike hollows and other places and from random leaps. At each charge of the main search another learned potential relaxed 73 starts. In 160 more in all, the interstitial had changed places with a near atom. DFT relaxed 13 structures: the lowest of those, and at other charges its own lowest and some with a bond opened. The perfect crystal was searched likewise, with 9 in DFT.", "known_errors": "This kind of calculation missed its small check against measurements. In Si, r²SCAN binds neutral O 44% and neutral B 90% more strongly than measured, and neutral Au 53% more weakly, though measurements average over sites. A weaker check of sites, mostly against images of nitride alloys, passed with 9 of 10: in eight cases in GaN, AlN and diamond (four from one experiment) r²SCAN puts the solute on the observed side of the core, as its size alone would, and in GaN it picks the dislocation that gathers more Al, but not the one that gathers more Mg. Binding energies in other hosts, and the charge levels, are unchecked. In 15 repeats, a cell with 1.8 times the atoms changed r²SCAN's binding by 0.025 eV (3%) on average, and by up to 0.08 eV (20%) for a charged dopant in GaAs. In 5, a longer line changed it by 0.016 eV (1%) on average. In 29 random cases, two searches from different seeds, one twice as wide and neither with exchanges of atoms, gave main values within 0.05 eV in 25. For a vacancy and an interstitial in SiC they differed by 0.6 and 0.7 eV (19 and 66%). In 6 cases the energy at some charge differed by over 0.1 eV, so the other charges and the levels are less sure. On 67 bindings in 14 semiconductors, r²SCAN in VASP differed by 0.024 eV (2%) on average, and at most by 0.18 eV (43%), for Cu in InP. That leaves out five in which VASP ended in another spin state, and those in which it gave no value. In 58 tests of r²SCAN, PBEsol and RPBE on small cells, these settings gave forces within 0.5% of those at 600 eV with the default cores.", "doubts": ["A charged defect's binding here includes the electrostatic potential of a charged line, which depends on the distance to the other core, and in a real crystal on its screening.", "Some of these results are doubtful; see the notes after them."], "charge": {"at_the_core": 1, "in_the_perfect_crystal": 1}, "binding_energy_eV": {"r²SCAN": 0.85, "HSE06": 0.81, "dielectric-dependent r²SCAN hybrid": 0.87}, "agreement": "All find attraction. They span 0.06 eV, or 7% of their mean size.", "by_charge": {"+3": {"r²SCAN at the core": "4 P + 6 Ga at 2.58–3.16 Å, 0.0 μB, but not stable while the clean core is neutral, so the core itself may hold these carriers", "r²SCAN in the perfect crystal": "leaves holes in a band"}, "+2": {"r²SCAN at the core": "4 P + 6 Ga at 2.60–3.16 Å, 1.0 μB, but not stable while the clean core is neutral, so the core itself may hold these carriers", "r²SCAN in the perfect crystal": "not calculated"}, "+1": {"r²SCAN at the core": "4 P + 6 Ga at 2.62–3.18 Å, 0.0 μB", "r²SCAN in the perfect crystal": "4 P + 6 Ga at 2.39–2.79 Å, 0.0 μB", "binding_eV": {"r²SCAN": 0.85, "HSE06": 0.81}}, "0": {"r²SCAN at the core": "leaves electrons in a band", "r²SCAN in the perfect crystal": "leaves electrons in a band"}, "−1": {"r²SCAN at the core": "leaves electrons in a band", "r²SCAN in the perfect crystal": "3 P + 4 Ga at 2.35–2.76 Å, 0.0 μB, and metastable, as freeing carriers to a band gains 0.60 eV"}}, "charge_levels": {"about": "Transitions between the charges that count, in eV above the perfect crystal's valence edge, so with no shallow, hydrogen-like ones. HSE06 has only the charges that r²SCAN makes stable in or near its gap, at the core or in the crystal. The core's are given only within the window in which the clean core stays neutral, as judged by the clean array's bands and by opening a bond to trap two carriers.", "r²SCAN": {"crystal's_gap": 1.85, "in_the_perfect_crystal": "none found", "window": [0.34, 1.14], "at_the_core": "none found", "binding_eV_with_the_Fermi_level_at_the_window's_ends": [0.85, 0.85]}, "HSE06": {"crystal's_gap": 2.23, "in_the_perfect_crystal": "none found", "window": [0.5, 1.59], "at_the_core": "none found", "binding_eV_with_the_Fermi_level_at_the_window's_ends": [0.81, 0.81]}}, "by_place": {"about": "r²SCAN's binding at each unlike place that it relaxed, with the charge +1 there and in the perfect crystal. ", "columns": ["x from the core's middle (Å)", "y", "the clean site's volume (% over the crystal's)", "nearest atoms", "binding (eV)"], "rows": [[0.0, 0.7, 10.1, "4 P + 6 Ga at 2.62–3.18 Å", 0.85], [0.0, -0.2, 8.2, "3 P + 6 Ga at 2.65–3.29 Å", 0.69], [-2.0, 3.9, 11.7, "4 P + 6 Ga at 2.47–2.99 Å", 0.33], [4.5, 1.4, 3.3, "4 P + 4 Ga at 2.35–2.86 Å", 0.28]]}, "structures_in_r²SCAN": {"about": "Of the main states. Atoms are given in Å from the guest, with z along the line, and at the core y normal to {001}. The crystal's nearest neighbours are 2.36 Å apart. An interstitial's clean site is the six nearest atoms of the clean cell. A Löwdin charge depends on its basis, and suits only a comparison of the two places.", "clean_core": {"period_ang": 3.86, "in_7.71_ang_of_line": {"rings_of_3_4_5_or_7_atoms": {"5": 4, "7": 4}, "atoms_without_their_four_usual_neighbours": {"Ga bonded to 1 Ga and 3 P": 4}}, "shortest_and_longest_bonds_ang": {"Ga–P": [2.27, 2.62], "Ga–Ga": [2.42, 2.42]}, "least_and_greatest_bond_angle_deg": [99, 133]}, "at_the_core": {"ang_from_the_core's_middle": 0.7, "side": "away from the extra half-plane (stretched)", "clean_site's_Voronoi_volume_percent_over_the_crystal's": 10.1, "electron's_potential_energy_at_the_clean_site_over_the_far_atoms'_eV": 0.41, "nearest_atoms": "4 P + 6 Ga at 2.62–3.18 Å", "host_atoms_that_moved_over_0.3_bonds": 0, "Lowdin_charge_e": 0.76, "moment_added_to_the_cell_muB": 0.0, "charge_correction_eV": 0.07, "atoms": ["Li 0.00 0.00 0.00", "P 0.00 1.78 -1.93", "P 0.00 1.78 1.93", "Ga -1.24 -2.46 0.00", "Ga 1.24 -2.46 0.00", "P 2.78 -0.70 0.00", "P -2.79 -0.70 0.00", "Ga 2.42 0.62 -1.95", "Ga -2.43 0.62 -1.95", "Ga 2.42 0.62 1.96", "Ga -2.42 0.62 1.96", "Ga 0.00 3.28 0.00"]}, "in_the_perfect_crystal": {"nearest_atoms": "4 P + 6 Ga at 2.39–2.79 Å", "host_atoms_that_moved_over_0.3_bonds": 0, "Lowdin_charge_e": 0.77, "moment_added_to_the_cell_muB": 0.0, "charge_correction_eV": 0.07, "atoms": ["Li 0.00 0.00 0.00", "P -1.13 0.80 -1.95", "P 0.00 -2.40 0.00", "P 2.26 0.80 0.00", "P -1.13 0.80 1.96", "Ga -1.14 -1.61 -1.97", "Ga 1.14 1.61 -1.97", "Ga 2.28 -1.61 0.00", "Ga -1.14 -1.61 1.97", "Ga 1.14 1.61 1.97", "Ga -2.28 1.61 0.00"]}}, "notes_on_the_results": {"doubts": ["So whatever happens over about 5 Å from a core may owe more to the cell than to a lone dislocation."]}, "run_times": ["r²SCAN relaxation of the host alone in the dipole's cell, with a search for lower electronic states, in our DFT code (560 atoms): 37 s on one H200.", "a search of a defect's sites and shapes, with the learned potential PET-MAD, 2 runs (560 to 576 atoms): 277 to 285 s each on 16 vCPUs (AMD EPYC, Intel Xeon).", "r²SCAN relaxation of the defect in the dipole's cell, with a search for lower electronic states, in our DFT code, 13 runs (561 atoms): 41 to 82 s each on one H100.", "relaxations with a learned potential, and not DFT, 13 runs (561 to 577 atoms): 4 to 20 s each on one shared H100.", "r²SCAN relaxation of the host after the guest has left, in the dipole's cell, with a search for lower electronic states, in our DFT code (560 atoms): 55 s on one H100.", "HSE06 single point of the defect in the dipole's cell, with a search for lower electronic states, in our DFT code, 3 runs (561 atoms): 83 to 97 s each on one H100.", "HSE06 single point of the host alone in the dipole's cell, with a search for lower electronic states, in our DFT code (560 atoms): 84 s on one H200.", "r²SCAN relaxation of carriers that the clean core traps, in the dipole's cell, with a search for lower electronic states, in our DFT code (560 atoms): 41 s on one H200.", "HSE06 single point of carriers that the clean core traps, in the dipole's cell, with a search for lower electronic states, in our DFT code (560 atoms): 81 s on one H100.", "r²SCAN relaxation of carriers that the clean core traps, in the dipole's cell, with a search for lower electronic states, in our DFT code (560 atoms): 63 s on one H100.", "dielectric-dependent r²SCAN hybrid single point of the defect in the dipole's cell, with a search for lower electronic states, in our DFT code (561 atoms): 108 s on one H100.", "dielectric-dependent r²SCAN hybrid single point of the host alone in the dipole's cell, with a search for lower electronic states, in our DFT code (560 atoms): 104 s on one H200.", "r²SCAN relaxation of the host alone in the perfect supercell, with a search for lower electronic states, in our DFT code (576 atoms): 35 s on one H200.", "r²SCAN relaxation of the defect in the perfect supercell, with a search for lower electronic states, in our DFT code, 9 runs (577 atoms): 43 to 89 s each on one H100.", "HSE06 single point of the defect in the perfect supercell, with a search for lower electronic states, in our DFT code, 2 runs (577 atoms): 93 to 94 s each on one H100.", "HSE06 single point of the host alone in the perfect supercell, with a search for lower electronic states, in our DFT code (576 atoms): 79 s on one H200.", "dielectric-dependent r²SCAN hybrid single point of the defect in the perfect supercell, with a search for lower electronic states, in our DFT code (577 atoms): 127 s on one H100.", "dielectric-dependent r²SCAN hybrid single point of the host alone in the perfect supercell, with a search for lower electronic states, in our DFT code (576 atoms): 112 s on one H200."]}